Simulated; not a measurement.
{"formula": "La2Pd4SnGe3", "space_group": "P-4m2", "property": "electric field gradients and quadrupole couplings", "method": {"name": "r²SCAN", "program": "our DFT code", "known_error": "In our tests on 74 crystals, 83 quadrupole couplings of various elements lay typically 10% from the measured ones, and within 25% four times in five, though small ones can be far off."}, "notes": ["The gradients are for atoms at rest. Vzz is the tensor's principal value of largest size. A coupling is the size of eQVzz/h, for the isotope's tabulated quadrupole moment Q (Stone, IAEA, INDC(NDS)-0833, 2021). A site's number counts its element's sites in the structure's order.", "Spin–orbit coupling is left out, which can move the gradients at and beside Sn. In our tests it moved some heavy elements' by next to nothing, and Bi's in Bi₂Se₃ by over half."], "caution": "Some of these results are doubtful; see the notes after them.", "values": {"sites": {"La": {"Vzz_1e21_V_per_m2": 4.34, "asymmetry": 0.39, "Vzz_axis": "along c", "isotope": "139La", "quadrupole_coupling_size_MHz": 21.6, "highest_NQR_line_MHz": 4.56}, "Pd1": {"Vzz_1e21_V_per_m2": 2.45, "asymmetry": 0.0, "isotope": "105Pd", "quadrupole_coupling_size_MHz": 39.1, "highest_NQR_line_MHz": 11.7}, "Pd2": {"Vzz_1e21_V_per_m2": 2.24, "asymmetry": 0.0, "isotope": "105Pd", "quadrupole_coupling_size_MHz": 35.8, "highest_NQR_line_MHz": 10.7}, "Pd3": {"Vzz_1e21_V_per_m2": -1.27, "asymmetry": 0.86, "isotope": "105Pd", "quadrupole_coupling_size_MHz": 20.2, "highest_NQR_line_MHz": 5.48}, "Sn": {"Vzz_1e21_V_per_m2": -17.0, "asymmetry": 0.0}, "Ge1": {"Vzz_1e21_V_per_m2": -9.17, "asymmetry": 0.0, "isotope": "73Ge", "quadrupole_coupling_size_MHz": 43.4, "highest_NQR_line_MHz": 7.24}, "Ge2": {"Vzz_1e21_V_per_m2": -0.18, "asymmetry": 0.19, "isotope": "73Ge", "quadrupole_coupling_size_MHz": 0.832, "highest_NQR_line_MHz": 0.138}}}, "structure": {"cell": {"a": 4.401, "c": 10.464}, "sites": [["La", "2g", 0, 0.5, 0.2412], ["Pd", "1a", 0, 0, 0], ["Pd", "1b", 0.5, 0.5, 0], ["Pd", "2g", 0, 0.5, 0.6405], ["Sn", "1c", 0.5, 0.5, 0.5], ["Ge", "1d", 0, 0, 0.5], ["Ge", "2g", 0, 0.5, 0.8773]], "relaxed_in": "r²SCAN", "starting_structure": "a calculated one from the Alexandria database"}, "ground_state": {"method": "r²SCAN", "program": "our DFT code", "energy_above_hull_meV_per_atom": 15, "magnetic_order": "none"}, "notes_on_the_results": {"notes": ["The gradient at Pd1, Pd2 and Pd3 is what is left of large parts that cancel. In our repeats of gradients over 0.3 × 10²¹ V/m² that passed our other checks, our DFT code's and VASP's sizes differed by over a quarter at 3 of 36 sites of Pd and 12 of 55 of Pt.", "At Pd1, Pd2, Pd3, Sn, Ge1 and Ge2, a coarser mesh of k-points may change the gradient by up to a quarter, or by 0.04 × 10²¹ V/m² where it is small.", "Where the asymmetry is near 1, Vzz's sign and axis say little."]}, "run_times": {"this_property": ["Our DFT code, r²SCAN single point with electric field gradients, 2 runs (10 atoms): 20 s (968 k-points) and 46 s (1,960 k-points) on 16 vCPUs (AMD EPYC)."]}}